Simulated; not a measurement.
{"formula": "SrPdIn4", "space_group": "Cmcm", "property": "electron–phonon coupling and superconductivity", "method": {"name": "Harmonic phonons and their coupling to the electrons by linear response in r²SCAN, without spin–orbit coupling, and then the isotropic Eliashberg equations, with an assumed μ* of 0.13, the conventional value (arXiv:cond-mat/9604124), which we take at the phonons' root mean square energy", "program": "dft", "known_error": "In our tests on 39 superconductors it gave 0.3 to 5.5 times the measured transition temperature, and typically 1.3 times, on 20 its λ was typically 1.5 times the value inferred from experiment, and a few metals that hardly superconduct, or don't, got transitions of up to 12 K."}, "notes": ["The mesh of phonons stands for a supercell 11 Å wide. The electrons' smearing of 0.4 eV, with which the phonons were calculated, can hide a weak charge-density wave. For the sums over the Fermi surface, the phonons and their coupling were interpolated onto a much denser mesh.", "With an eighth of the points on the mesh for the Fermi surface, λ comes out within 1%, and the transition within 0.1 K. The full mesh's density of states is within 3% of the converged one. The phonons' own mesh wasn't refined. At q = (0, 1, 0), q = (0, 1, 0.5), q = (0.5, 0.5, 0) and q = (0.5, 0.5, 0.5) in the reciprocal axes of the cell that is given, where a distortion would double the primitive cell, the phonons are merely interpolated, so an instability there could be missed.", "Our own script gets the gap at 0 K, which is Δ and not 2Δ, from the isotropic transition by Mitrović's fit, the coherence length from that gap, and the penetration depth from λ and the plasma energy, as means over directions for a crystal without defects."], "caution": "Some of these results are doubtful; see the notes after them.", "values": {"electron_phonon_coupling_lambda": 0.43, "lambda_by_the_element_that_moves": {"Sr": 0.06, "Pd": 0.05, "In": 0.32}, "three_lowest_branches_share_of_lambda_percent": 17, "most_strongly_coupled_share_of_the_zone_that_gives_half_of_lambda_percent": 46, "superconducting_temperature_K": 0.27, "superconducting_temperature_at_other_mu_star_K": {"0.10": 0.56, "0.16": 0.1}, "superconducting_temperature_anisotropic_K": 0.29, "superconducting_temperature_by_mcmillans_formula_K": 0.31, "superconducting_temperature_by_allen_and_dynes_formula_K": 0.31, "superconducting_gap_meV": 0.04, "london_penetration_depth_nm": 47, "coherence_length_nm": 3000, "sommerfeld_coefficient_with_phonon_enhancement_mJ_per_K2_per_mol_of_formula_units": 7.2, "states_of_both_spins_at_fermi_level_per_eV_per_atom": 0.36, "plasma_energy_eV": 5.0, "root_mean_square_fermi_speed_1e6_m_per_s": 0.81, "coupling_weighted_logarithmic_mean_phonon_energy_meV": 8.9, "coupling_weighted_root_mean_square_phonon_energy_meV": 11, "lambda_times_mean_square_phonon_energy_meV2": 48, "phonon_energy_below_which_half_of_lambda_lies_meV": 8.8, "highest_phonon_energy_meV": 23}, "structure": {"cell": {"a": 4.583, "b": 17.196, "c": 7.516}, "sites": [["Sr", "4c", 0, 0.3766, 0.25], ["Pd", "4c", 0, 0.7251, 0.25], ["In", "4a", 0, 0, 0], ["In", "4c", 0, 0.5697, 0.25], ["In", "8f", 0, 0.1851, 0.0511]], "relaxed_in": "r²SCAN", "starting_structure": "a calculated one from the Materials Project"}, "ground_state": {"method": "r²SCAN", "program": "dft", "energy_above_hull_meV_per_atom": 2, "magnetic_order": "none"}, "notes_on_the_results": {"notes": ["The anisotropic transition temperature is from equations that let the gap vary over the Fermi surface, and follow the density of states away from the Fermi level. At a quarter of that temperature, the middle 90% of the states at the Fermi level have gaps of 0.035 to 0.053 meV, a spread of 42% of their mean. With a transition under 1 K, that spread is unsure, and isn't among the values."]}, "run_times": {"this_property": ["r²SCAN single point, 2 runs (12 atoms): 7 s (36 k-points) and 45 s (360 k-points) on 4 vCPUs.", "r²SCAN relaxation (12 atoms, 160 k-points, 5 steps): 24 s on 4 vCPUs (Intel Xeon 6975P-C).", "r²SCAN DFPT electron–phonon coupling with its ground state, Boltzmann resistivity and Eliashberg equations (12 atoms, 162 k-points, 6-point q-mesh, 3,072-point fine k- and q-mesh): 50 min on 60 vCPUs (Intel Xeon).", "Together these used 50 vCPU-hours."]}}